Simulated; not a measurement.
{"formula": "Sc4Co2In5", "space_group": "P2/m", "property": "relaxed structure and formation energy", "method": {"name": "r²SCAN", "program": "dft", "known_error": "On magnetic metals in our tests, it missed measured formation enthalpies by 0.08 eV per atom and volumes by 2% on average. Its competing phases and elements may have used one too. Put on one zero, their energies agreed within 0.13 meV per atom in nine of ten, but about one magnetic run in fifty ended in another state."}, "notes": ["A learned potential took the relaxation's first steps, and DFT finished it. No distortion of lower symmetry was looked for, except any that an order of spins or orbitals brings, so the crystal may be unstable against one.", "The hull is built from a list of measured and predicted phases of these elements, in the same method. Most of those were relaxed by a learned potential and then loosely by DFT, which in a few left the potential's cell as it was.", "In our tests the cohesive energies of 22 transition metals missed by 0.4 eV per atom on average, and a compound carries its elements' errors in proportion.", "The states at the Fermi level are averaged over about 0.1 eV.", "A label such as Sc1 counts that element's sites, in the structure's order.", "The formation energy is relative to hcp Sc (ferromagnetic in r²SCAN, unlike the real metal; the moments lower that metal by about 40 meV per Sc atom), ferromagnetic fcc Co (lower in r²SCAN than its usual form) and tetragonal In.", "Our list of phases has no other structure of this formula, so none was compared.", "r²SCAN puts the magnetic metals Cr, Fe and Co too low in energy beside many of their compounds, so one that has been made can seem unstable, most of all where that element is among its competing phases. In our tests, the formation energies of CoSb, Co₂P, Zr₂Co, HfCo₂, FeGe, FeSi and Cr₃Si lay about 0.1 to 0.2 eV per atom above measured ones, but those of Pt's alloys with Cr or Fe (CrPt₃, FePt, FePt₃ and Fe₃Pt) lay about as far below.", "r²SCAN can give a metal moments that are too large, or that the real one lacks, and can choose the wrong order."], "structure": {"cell": {"a": 7.456, "b": 3.318, "c": 9.117, "beta": 95.31}, "sites": [["Sc", "2m", 0.2912, 0, 0.5641], ["Sc", "2m", 0.316, 0, 0.1621], ["Co", "2n", 0.4298, 0.5, 0.3744], ["In", "1b", 0, 0.5, 0], ["In", "2n", 0.0458, 0.5, 0.3329], ["In", "2n", 0.3459, 0.5, 0.8587]], "relaxed_in": "r²SCAN", "before_relaxation": {"source": "a calculated one, made by putting other elements into a structure from the Materials Project or the Crystallography Open Database and relaxing it with the learned potential PET-OMat", "space_group": "P2/m", "cell": {"a": 7.5, "b": 3.31, "c": 9.23, "beta": 94.82}, "sites": [["Sc", "2m", 0.303, 0, 0.5603], ["Sc", "2m", 0.3182, 0, 0.1639], ["Co", "2n", 0.423, 0.5, 0.3646], ["In", "1b", 0, 0.5, 0], ["In", "2n", 0.0453, 0.5, 0.336], ["In", "2n", 0.3413, 0.5, 0.855]]}}, "values": {"formation_energy_eV_per_atom": -0.44, "energy_above_hull_meV_per_atom": 0, "cohesive_energy_eV_per_atom": 3.85, "band_gap_eV": 0.0, "states_at_fermi_level_per_eV_per_atom": 0.42, "unenhanced_sommerfeld_coefficient_mJ_per_K2_per_mol_of_atoms": 0.98, "density_g_per_cm3": 6.45, "volume_Å3_per_atom": 20.42, "magnetic_order": "ferromagnetic", "kind_of_order_is_decided_in_this_method": true, "net_moment_μB_per_formula_unit": 0.99, "dimensions_of_bonding": 3, "is_polar": false, "nearest_neighbours_Å": {"Co–Co": 2.43, "Sc–Co": 2.63, "Co–In": 2.82, "In–In": 2.99}, "neighbours": {"Sc1": "4 Co (2 at 2.67 and 2 at 2.68 Å), 6 In (2 at 3.13, 2 at 3.15 and 2 at 3.22 Å) and 3 Sc (2 at 3.32 and 1 at 3.43 Å)", "Sc2": "2 Co at 2.63 Å (78° apart), 8 In at 3.04 to 3.25 Å and 2 Sc at 3.32 Å", "Co": "1 Co at 2.43 Å, 6 Sc (2 at 2.63, 2 at 2.67 and 2 at 2.68 Å) and 2 In at 2.82 and 2.85 Å", "In1": "6 In (2 at 2.99, 2 at 3.02 and 2 at 3.32 Å) and 4 Sc at 3.14 Å", "In2": "1 Co at 2.85 Å, 5 In at 3.02 to 3.32 Å and 6 Sc (4 at 3.13 and 2 at 3.22 Å)", "In3": "1 Co at 2.82 Å, 5 In at 2.99 to 3.32 Å and 6 Sc (2 at 3.04, 2 at 3.15 and 2 at 3.25 Å)"}, "lowest_mixture_of_other_formulas": [{"formula": "Sc11Co4In9", "space_group": "Cmmm", "share_of_atoms": 0.503, "formation_energy_eV_per_atom": -0.494, "structure_is_from": "Alexandria"}, {"formula": "ScIn2", "space_group": "Cmmm", "share_of_atoms": 0.399, "formation_energy_eV_per_atom": -0.467, "structure_is_from": "the Materials Project"}, {"formula": "Co", "share_of_atoms": 0.098}], "energy_above_that_mixture_meV_per_atom": -4}, "notes_on_the_results": {"notes": ["The relaxed crystal is itself among the listed phases, one from OQMD."]}, "run_times": {"relaxation_and_ground_state": ["The learned potential PET-OMat, first guess at the structure, which DFT may not use (11 atoms): 11 s on 4 vCPUs (AMD EPYC).", "r²SCAN single point, 2 runs (11 atoms): 17 s (48 k-points, spin-polarised) and 23 s (192 k-points, light settings) on 4 vCPUs (AMD EPYC).", "r²SCAN single point, 18 runs (spin-polarised): from 11 s (11 atoms, 192 k-points, light settings) to 85 s (44 atoms, 60 k-points, light settings) on 16 vCPUs (AMD EPYC), summing to 7.8 min.", "r²SCAN relaxation, 3 runs (spin-polarised): from 31 s (11 atoms, 160 k-points, 6 steps) to 64 s (22 atoms, 200 k-points, 4 steps) on 16 vCPUs (AMD EPYC), summing to 2.3 min.", "r²SCAN single point, 7 runs (spin-polarised, light settings): from 36 s (22 atoms, 96 k-points) to 2.2 min (22 atoms, 120 k-points) on 16 vCPUs (AMD EPYC), summing to 9.7 min.", "r²SCAN single point with band energies (11 atoms, 400 k-points, bands at 289 k-points, spin-polarised): 52 s on 16 vCPUs (AMD EPYC).", "Together these used 5.5 vCPU-hours."]}}